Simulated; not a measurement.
{"formula": "MgAgAu", "space_group": "Cmcm", "property": "Bader charges", "method": {"name": "r²SCAN, with Bader's analysis of the density", "program": "our DFT code", "known_error": "In our tests on over 100 crystals, our DFT code's and VASP's mean charges of an element differed by 0.01 e in the median, and by about 0.3 e at most, in perchlorates, where our DFT code's match a calculation with all the electrons."}, "notes": ["A Bader charge is not an oxidation state: in a salt it's usually smaller, and in an alloy it also counts how the atoms share the space.", "Our own script averages the atoms' charges, and gives any maximum of the density on a bond between two like atoms of a non-metal or metalloid to those atoms.", "Electrons between the atoms, as in an electride, count as an atom's unless the density has a maximum there.", "The values leave out spin–orbit coupling."], "values": {"mean_charges_e": {"Mg": 1.6, "Ag": -0.32, "Au": -1.29}, "mean_basin_volumes_Å3": {"Mg": 5.8, "Ag": 19.5, "Au": 26.6}}, "structure": {"cell": {"a": 3.813, "b": 12.98, "c": 4.202}, "sites": [["Mg", "4c", 0, 0.0873, 0.25], ["Ag", "4c", 0, 0.7509, 0.25], ["Au", "4c", 0, 0.4209, 0.25]], "relaxed_in": "r²SCAN", "starting_structure": "a calculated one from the Alexandria database"}, "ground_state": {"method": "r²SCAN", "program": "our DFT code", "energy_above_hull_meV_per_atom": 35, "magnetic_order": "none"}, "run_times": {"this_property": ["Our DFT code, r²SCAN single point with Bader charges (6 atoms, 900 k-points): 20 s on 4 vCPUs (AMD EPYC)."]}}